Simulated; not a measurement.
{"formula": "LaMg2H7", "space_group": "P4_12_12", "property": "spin–orbit splittings at the band edges", "method": {"name": "r²SCAN with spin–orbit coupling", "program": "dft", "known_error": "In our tests on 11 semiconductors with no atom heavier than tellurium, r²SCAN's split-off energies were typically 5% under the measured ones (in Carrier and Wei, arXiv:cond-mat/0403409), while its gaps are usually too narrow, and its spin splittings have had only one test against measurement (Sakano et al., arXiv:1205.3005)."}, "notes": ["The bands, and so the gap, were made self-consistent with spin–orbit coupling, with no atom moved.", "Coordinates of k are in the reciprocal axes of the conventional cell.", "The remaining notes are on the crystal's structure and ground state.", "The gap in r²SCAN is typically 20 to 30% too narrow, by our tests."], "structure": {"cell": {"a": 6.334, "c": 9.542}, "sites": [["La", "4a", 0.2285, 0.2285, 0], ["Mg", "8b", 0.023, 0.7375, 0.8993], ["H", "4a", 0.7404, 0.7404, 0], ["H", "8b", 0.0337, 0.9684, 0.3793], ["H", "8b", 0.0635, 0.434, 0.8229], ["H", "8b", 0.1655, 0.699, 0.5059]], "relaxed_in": "r²SCAN", "starting_structure": "a calculated one from the Materials Project"}, "values": {"r²SCAN_gap_without_the_coupling_eV": 2.99, "r²SCAN_gap_with_the_coupling_eV": 2.96, "valence_top_at": "near k = (0, 0, 0.17)", "conduction_bottom_at": "near k = (0.4, 0.4, 0.21)", "valence_spin_splitting_meV": 43, "conduction_spin_splitting_meV": 10}, "ground_state": {"method": "r²SCAN", "program": "dft", "energy_above_hull_meV_per_atom": 0, "magnetic_order": "none"}, "notes_on_the_results": {"notes": ["Without the coupling, neither edge is a threefold level that lies clear of the other bands, so no split-off energy is given.", "Spins at the valence edge: the band's two branches lie 43 meV apart. The edge lies 0.110 Å⁻¹ from Γ, where time reversal makes them meet, and 53 meV higher than the band there. That is more than the splitting, so the edge has been moved by something else, and no linear coefficient describes it. Close to Γ the band's branches part by 2αk, with α of 0.99 eV Å along [0 0 1] and next to nothing across it, which doesn't count as the edge's.", "Spins at the conduction edge: the band's two branches lie 9.9 meV apart. The edge is a valley away from the k-points at which time reversal makes them meet, so it has no linear coefficient."]}, "run_times": {"this_property": ["r²SCAN+SOC single point with band energies (40 atoms, 36 k-points, with a search for the band edges over many further k-points): 73 s on 16 vCPUs (AMD EPYC)."]}}